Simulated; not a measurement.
{"step": "MoO2I2* + Al* → MoO2I* + AlI*", "covered_by": "Al*, 6 in the cell, or 5.4 a nm²", "face": "Mo(321)", "about": "Part of a network of reactions for the thermal atomic layer deposition of Mo on itself. The slab was cut from the crystal at rev-vdW-DF2's lattice (a = 3.149 Å), and is 8.2 Å thick, with its lowest 45% of atoms held. It has narrow (110) terraces, between close-packed steps. In rev-vdW-DF2's tests of this slab with Cl, CO and an adatom, a finer k-mesh than the energies' moved an energy of adsorption by up to 0.02 eV (0.9%), a wider cell (where the site was the same) by 0.010 eV (0.5%), and more held layers by 0.007 eV (0.4%), where the percentages are of those energies' mean size.", "method": "Plane-wave PAW DFT in our DFT code. rev-vdW-DF2 made the structures and vibrations, from starts that learned potentials proposed, and r²SCAN+rVV10, optB88-vdW and RPBE are single points on those structures. optB88-vdW is close kin to rev-vdW-DF2, so their agreement shows little. RPBE has no dispersion, so it binds large fragments too weakly, to the slab and to each other. A star marks what is adsorbed. Energies are electronic, with no zero-point energy unless they say so. PET-MAD ran with D3 dispersion. The slab is Mo66, with its lowest 30 atoms held, in a cell of 1.11 nm² by 25 Å, with a dipole correction. Its k-mesh is 2×2 shifted for structures and 3×3 for energies, which are extrapolated from a Gaussian smearing of 0.2 eV. Each energy had a search for lower electronic states. rev-vdW-DF2's also tested for a magnet, and the other methods have spin only where it found one. In a bond or a structure the slab's atoms are marked (s) and the layer's (l), and z is from the slab's highest atom under the layer alone. Atoms count as bonded within 1.22 times the sum of their covalent radii plus 0.1 Å, and hollows of different stacking aren't told apart. Wavenumbers are with the slab held still, so by the reduced mass the stretch of a bond to one of its atoms is too low, by up to about half where that atom is much the lighter. The layer is held still too, so the stretch of a heavy atom's bond to one of its light atoms can be several times too low. The layer serves as the surface. Its atoms stay near their places in the lowest arrangement found in which all touch the slab, and none of the slab's moves by over about 1.8 Å. Each energy is taken against that layer alone. Whatever the equation names is added to the whole layer. Whether such a layer would form, or last at a process's temperature, isn't tested here. Each reactant and product is at its lowest found, in a cell of its own with the whole layer.", "the_layer_alone_in_rev-vdW-DF2": {"copies_by_their_bonds": {"Al to 6 Mo": 6}, "contacts_of_bonding_length_between_copies": {"Al–Al": 6}}, "search": "The learned potential PET-MAD began 18 scans and 40 guesses with the bonds half made, and refined the lowest. DFT tried 3 of its lowest paths, and a lower one may exist. Moves between sites are taken to be faster than the step.", "known_errors": ["Against 15 barriers of small molecules on Ru, Rh, Ir and NiAl, derived from measurements (three are those of functionals that match molecular beams, one of them RPBE), the mean absolute error was 0.41 eV (46% of the mean size) in rev-vdW-DF2, 0.50 (55%) in r²SCAN+rVV10, 0.35 (39%) in optB88-vdW and 0.16 (18%) in RPBE. On average rev-vdW-DF2 put the 7 from the gas 0.56 eV (77%) too low, the 5 splittings on the surface 0.29 eV (31%) too low and the 3 recombinations 0.28 eV (22%) too high. In rev-vdW-DF2, 29 differences between them of over 0.2 eV (0.87 on average) were 58% off, and 86% had the right sign. So rev-vdW-DF2 missed our pass mark (0.2 eV and 25%, with differences under 50% off and 85% right in sign). RPBE met it. Trends between faces are barely tested. No measured case had a halogen, a precursor or a large ligand, or was on Mo or a silicide.", "In all 26 whole reactions that were checked against tabulated enthalpies (of metal halides, carbonyls and RuO₄), all four methods put the way from the gaseous precursor to the film too far uphill, by a mean 1.6 to 1.9 eV a molecule (47% to 57% of the mean size). Their spread doesn't show this error, and how it's shared among the steps is unknown.", "That check is of clean faces. Among spectators only two values were checked, water's binding among O on Ru and CO's barrier to burning among O on Rh (with 0.44 of a layer, against the measured 0.5), and the mean absolute error was 0.18 eV (20% of the mean size) in rev-vdW-DF2, 0.33 (37%) in r²SCAN+rVV10, 0.18 (21%) in optB88-vdW and 0.27 (30%) in RPBE. These are too few for a pass.", "A lower arrangement may exist. A fragment that is no step's reactant has seldom had such a start.", "Of 161 random states and tops on covered faces, a search twice as long from another seed found one lower by over 0.1 eV for 29 (18%), by 1.12 eV at most, and only a higher one for 25. It found one for 1 of the 2 that had none.", "In 14 random cases with no spin in the narrower cells, VASP's r²SCAN+rVV10 gave the saddles' heights over their two ends within 0.008 eV of this program's on average (1.0% of their mean size), and 0.04 eV at worst."], "outcome": "The top is a saddle that was converged on DFT's forces, with a negative curvature along its mode. DFT relaxations from its two sides gave the structures before and after it. Those could stop at 0.05 eV/Å, so either may be a shelf and no true minimum.", "top_above_the_reactants_eV": {"covered": {"rev-vdW-DF2": 0.16, "r²SCAN+rVV10": 0.15, "optB88-vdW": 0.23, "RPBE": 0.14, "range": "0.09 eV, 53% of their mean size (0.08 eV without RPBE)"}, "clean": {"rev-vdW-DF2": 0.46, "r²SCAN+rVV10": 0.48, "optB88-vdW": 0.37, "RPBE": 0.26}}, "rise_of_the_top_from_the_clean_face_eV": {"rev-vdW-DF2": 1.54, "r²SCAN+rVV10": 1.9, "optB88-vdW": 1.5, "RPBE": 1.74, "range": "0.40 eV, 24% of their mean size (0.40 eV without RPBE)", "signs": "agree"}, "rates": {"about": "By transition-state theory, at kT/h over the highest in free energy of the top and the two sides, with no tunnelling, diffusion or count of equivalent paths. Where two fragments meet, a constant is per site, and is to be multiplied by both coverages. The adsorbate's atoms vibrate harmonically on a rigid slab, with imaginary modes and those under 50 cm⁻¹ raised to that, which understates the entropy of what is loosely bound. They leave out the layer's own vibrations and the entropy of its arrangements. The products apart have no energy here, so no rise to them is counted.", "°C": [200, 300, 400], "forward": {"rev-vdW-DF2_zero_point_change_to_the_top_eV": -0.01, "rev-vdW-DF2_prefactor_over_the_top_at_300_°C_per_s": "3.6e+12", "log10_rate_constant_per_s": {"rev-vdW-DF2": [11.0, 11.3, 11.5], "r²SCAN+rVV10": [11.1, 11.3, 11.5], "optB88-vdW": [10.2, 10.6, 10.9], "RPBE": [11.2, 11.5, 11.6], "range": [1.0, 0.9, 0.7], "range_without_RPBE": [0.9, 0.7, 0.6]}}}, "in_rev-vdW-DF2": {"apart": {"MoO2I2*": "Mo to 2 Al and 4 Mo; I to 1 Mo; I to 2 Mo; O to 2 Al; O to 2 Al and 1 Mo", "Al*": "Al to 1 Al and 4 Mo"}, "along_the_path": {"before": {"eV_against_the_top_on_the_structures_mesh": -0.09, "parting_Mo1–I3_Å": 2.94, "forming_I3–Al6_Å": 3.54, "bonded": "Mo to 2 Al and 4 Mo; I to 2 Mo (×2); O to 2 Al; O to 1 Al and 2 Mo; Al to 1 Al and 4 Mo"}, "top": {"eV_against_the_top_on_the_structures_mesh": 0.0, "parting_Mo1–I3_Å": 3.49, "forming_I3–Al6_Å": 2.96, "bonded": "Mo to 2 Al and 4 Mo; I to 3 Mo; I to 2 Mo; O to 2 Al; O to 1 Al and 2 Mo; Al to 1 Al and 4 Mo"}, "after": {"eV_against_the_top_on_the_structures_mesh": -0.04, "parting_Mo1–I3_Å": 4.17, "forming_I3–Al6_Å": 2.68, "bonded": "Mo to 2 Al and 4 Mo; I to 3 Mo; I to 1 Mo; O to 2 Al; O to 1 Al and 2 Mo; Al to 1 Al and 4 Mo"}}, "at_the_top": {"bonds_to_the_slab_Å": {"Mo1–Mo(s)": [2.44, 2.61, 2.71, 3.2], "Mo1–Al(l)": [2.92, 3.15], "I2–Mo(s)": [2.92, 2.92, 3.39], "I3–Mo(s)": [2.94, 3.39], "O4–Al(l)": [1.85, 1.86], "O5–Al(l)": [1.97], "O5–Mo(s)": [2.11, 2.14], "Al6–Mo(s)": [2.62, 2.66, 2.84, 3.08], "Al6–Al(l)": [2.75]}, "own_bonds_Å": {"Mo1–I2": 3.11, "Mo1–O4": 2.1, "Mo1–O5": 2.15, "I3–Al6": 2.96}, "bader_charge_e": -2.6, "bader_charges_e": {"Mo1": 0.65, "I2": -0.4, "I3": -0.51, "O4": -1.59, "O5": -1.31, "Al6": 0.55}, "work_function_eV": {"the_layer_alone": 4.58, "with_it": 4.56}, "wavenumbers_cm-1": "38i 34 46 59 83 98 132 138 142 198 207 250 354 381 395 415 443 460", "structure_Å": "Mo1 0.00 0.00 1.49; I2 -1.74 2.41 2.42; I3 2.83 -1.57 2.80; O4 -1.57 -1.27 2.08; O5 1.49 1.56 1.55; Al6 4.15 -3.94 1.61; Mo(s) -0.83 -0.14 -0.80; Mo(s) 1.11 -2.06 -0.69; Mo(s) 0.09 2.35 0.14; Mo(s) 2.14 0.25 0.02; Al(l) -1.03 -2.68 1.00; Al(l) -2.99 -0.85 0.96; Mo(s) -2.82 1.71 -0.72; Mo(s) -1.84 4.17 0.08; Mo(s) 4.13 -1.50 0.16; Al(l) 2.88 2.81 0.93; Mo(s) 5.13 -5.78 -0.65; Mo(s) 3.07 -3.89 -0.81; Mo(s) 6.16 -3.39 0.02; Al(l) 2.93 -6.30 0.88"}}, "notes": ["The equation's Al* is a further atom on the whole layer, which is often bound more weakly than the layer's own, and its coverage isn't the layer's. Handing the same piece to the layer's own atoms is another step, the plain splitting."], "doubts": ["Some of these results are doubtful; see the notes after them."], "notes_on_the_results": {"doubts": ["On PET-MAD 52 of 112 starts of MoO2I2* broke up, so it may split as it lands. Its state is only the lowest that stayed whole.", "On PET-MAD 84 of 112 starts of MoO2I2* on the clean face broke up, so it may split as it lands. Its state is only the lowest that stayed whole."]}, "run_times": ["a search for a fragment's layers with the learned potential PET-MAD (90 atoms): 1,869 s on 16 vCPUs (AMD EPYC).", "anneals by molecular dynamics, and relaxations with a learned potential, and not DFT (72 atoms): 137 s on one shared H100.", "relaxations with a learned potential, and not DFT (72 atoms): 1 s on one shared H100.", "rev-vdW-DF2 relaxation of a slab in our DFT code, 2 runs (72 atoms): 75 to 82 s each on 16 vCPUs (AMD EPYC).", "rev-vdW-DF2 single point on a slab in our DFT code, with a search for lower electronic states, 3 runs (72 to 78 atoms): 49 to 532 s each on 16 vCPUs (AMD EPYC, Intel Xeon).", "a search for a fragment's poses with the learned potential PET-MAD (77 atoms): 757 s on 16 vCPUs (Intel Xeon).", "a search for a step's saddles with the learned potential PET-MAD (78 atoms): 735 s on 16 vCPUs (AMD EPYC).", "rev-vdW-DF2 search for a saddle and its ends in our DFT code, with the learned potential PET-MAD choosing the steps, 2 runs (78 atoms): 391 to 822 s each on 16 vCPUs (AMD EPYC, Intel Xeon).", "r²SCAN+rVV10 single point on a slab in our DFT code, with a search for lower electronic states, 2 runs (72 to 78 atoms): 114 to 412 s each on 16 vCPUs (AMD EPYC, Intel Xeon).", "optB88-vdW single point on a slab in our DFT code, with a search for lower electronic states, 2 runs (72 to 78 atoms): 59 to 66 s each on 16 vCPUs (AMD EPYC).", "RPBE single point on a slab in our DFT code, with a search for lower electronic states, 2 runs (72 to 78 atoms): 54 to 154 s each on 16 vCPUs (AMD EPYC, Intel Xeon).", "rev-vdW-DF2 force constants of an adsorbate by finite differences in our DFT code (78 atoms): 577 s on 16 vCPUs (AMD EPYC)."]}